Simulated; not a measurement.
{"step": "RuF5* + AlCl2* → RuF4* + AlCl2F*", "face": "RuAl(110)", "about": "Part of a network of reactions for the thermal atomic layer deposition of RuAl on itself. The slab was cut from the crystal at rev-vdW-DF2's lattice (a = 2.993 Å), and is 6.3 Å thick, with its lowest 50% of atoms held and Al and Ru outermost. In rev-vdW-DF2 its surface energy is 42% above that of the lowest face that was tried, (100), at chemical potentials midway between those of the film's equilibria with its two neighbouring solids. In rev-vdW-DF2's tests of this slab with Cl, CO and an adatom, a finer k-mesh than the energies' moved an energy of adsorption by up to 0.007 eV (0.4%), a wider cell (where the site was the same) by 0.01 eV (0.6%), and more held layers by 0.05 eV (2.7%), where the percentages are of those energies' mean size. The clean slab has no moment in rev-vdW-DF2, but r²SCAN+rVV10 has a magnetic state that is 1 meV an atom lower, which isn't used.", "method": "Plane-wave PAW DFT in our DFT code. rev-vdW-DF2 made the structures and vibrations, from starts that learned potentials proposed, and r²SCAN+rVV10, optB88-vdW and RPBE are single points on those structures. optB88-vdW is close kin to rev-vdW-DF2, so their agreement shows little, and RPBE has no dispersion, so it binds large fragments too weakly. A star marks what is adsorbed. Each fragment is alone in its cell on a clean face, where a film that grows is crowded and rough. Energies are electronic, with no zero-point energy unless they say so. The slab is Al32Ru32, with its lowest 32 atoms held, in a cell of 1.01 nm² by 22.5 Å, with a dipole correction. Its k-mesh is 2×2 shifted for structures and 3×3 for energies, which are extrapolated from a Gaussian smearing of 0.2 eV. Each energy had a search for lower electronic states. rev-vdW-DF2's also tested for a magnet, and the other methods have spin only where it found one. Wavenumbers are with the slab held still, so by the reduced mass the stretch of a bond to one of its atoms is too low, by up to about half where that atom is much the lighter. Reactants and products are each at their lowest found, and apart, from runs that aren't among those timed here. For a metal complex that any cycle doses, a whole silane, H2, O2, O3 and N2O, that is only among the forms in which it lands from the gas. Atoms count as bonded within 1.22 times the sum of their covalent radii plus 0.1 Å, and hollows of different stacking aren't told apart.", "search": "The learned potential PET-MAD began 36 scans and 80 guesses with the bonds half made, and refined the lowest. Another learned potential climbed from 32 copies of the lowest tops. DFT tried 3 of the lowest paths, and a lower one may exist. Moves between sites and conformers are taken to be faster than the step. One calculator jumped between all these structures, which is the likely cause of any warning on its trajectory's energy.", "known_errors": ["Against 15 barriers of small molecules on Ru, Rh, Ir and NiAl, derived from measurements (three are those of functionals that match molecular beams, one of them RPBE), the mean absolute error was 0.41 eV (46% of the mean size) in rev-vdW-DF2, 0.50 (55%) in r²SCAN+rVV10, 0.35 (39%) in optB88-vdW and 0.16 (18%) in RPBE. On average rev-vdW-DF2 put the 7 from the gas 0.56 eV (77%) too low, the 5 splittings on the surface 0.29 eV (31%) too low and the 3 recombinations 0.28 eV (22%) too high. In rev-vdW-DF2, 29 differences between them of over 0.2 eV (0.87 on average) were 58% off, and 86% had the right sign. So rev-vdW-DF2 missed our pass mark (0.2 eV and 25%, with differences under 50% off and 85% right in sign). RPBE met it. Trends between faces are barely tested. No measured case had a halogen, a precursor or a large ligand, or was on Mo or a silicide.", "In all 26 whole reactions that were checked against tabulated enthalpies (of metal halides, carbonyls and RuO₄), all four methods put the way from the gaseous precursor to the film too far uphill, by a mean 1.6 to 1.9 eV a molecule (47% to 57% of the mean size). Their spread doesn't show this error, and how it's shared among the steps is unknown.", "A random 162 steps were searched again on PET-MAD alone, about three times as hard and from another seed. In rev-vdW-DF2 its top was over 0.1 eV lower (about 14% of a typical barrier) in 24, and that much higher in 11. Only 10 of the lower ones were converged saddles that lead to the products, and those were at most 0.5 eV lower.", "As a test of the program alone, VASP made r²SCAN+rVV10 single points on the same structures for 1099 steps of smaller fragments without spin. Its barriers differed from our DFT code's by a mean 0.004 eV (0.6% of their mean size), and by at most 0.03."], "outcome": "The top is a saddle that was converged on DFT's forces, with a negative curvature along its mode. DFT relaxations from its two sides gave the structures before and after it. Those could stop at 0.05 eV/Å, so either may be a shelf and no true minimum.", "top_above_the_reactants_eV": {"r²SCAN+rVV10": 0.3, "optB88-vdW": 0.42, "RPBE": 0.43}, "reaction_energy_eV": {"rev-vdW-DF2": -1.7, "r²SCAN+rVV10": -1.75, "optB88-vdW": -1.74, "RPBE": -1.59, "range": "0.16 eV, 9% of their mean size (0.05 eV without RPBE)", "signs": "agree"}, "rates": {"about": "By transition-state theory, at kT/h over the highest in free energy of the top and the two sides, with no tunnelling, diffusion or count of equivalent paths. Where two fragments meet, a constant is per site, and is to be multiplied by both coverages. The adsorbate's atoms vibrate harmonically on a rigid slab, with imaginary modes and those under 50 cm⁻¹ raised to that, which understates the entropy of what is loosely bound.", "°C": [200, 300, 400], "forward": {"rev-vdW-DF2_zero_point_change_to_the_top_eV": 0.0, "rev-vdW-DF2_prefactor_over_the_top_at_300_°C_per_s": "1.1e+12", "log10_rate_constant_per_s": {"rev-vdW-DF2": [8.3, 8.9, 9.4], "r²SCAN+rVV10": [8.8, 9.4, 9.8], "optB88-vdW": [7.6, 8.3, 8.9], "RPBE": [7.4, 8.2, 8.8], "range": [1.4, 1.2, 1.0], "range_without_RPBE": [1.2, 1.1, 0.9]}}, "backward": {"rev-vdW-DF2_zero_point_change_to_the_top_eV": -0.01, "rev-vdW-DF2_prefactor_over_the_top_at_300_°C_per_s": "2.5e+12", "log10_rate_constant_per_s": {"rev-vdW-DF2": [-9.4, -5.6, -2.9], "r²SCAN+rVV10": [-9.4, -5.6, -2.9], "optB88-vdW": [-10.6, -6.6, -3.7], "RPBE": [-9.1, -5.3, -2.7], "range": [1.5, 1.3, 1.0], "range_without_RPBE": [1.2, 1.0, 0.8]}}}, "in_rev-vdW-DF2": {"apart": {"RuF5*": "Ru to 2 Al and 1 Ru; F to 1 Al (×4)", "AlCl2*": "Al to 2 Al and 2 Ru; Cl to 1 Ru", "AlCl2F*": "Al to 1 Al and 2 Ru; Cl to 1 Ru (×2)", "RuF4*": "Ru to 4 Al and 1 Ru; F to 1 Al (×4)"}, "along_the_path": {"before": {"eV_against_the_top_on_the_structures_mesh": -0.19, "parting_Ru1–F5_Å": 2.0, "forming_F5–Al7_Å": 4.24, "bonded": "Ru to 2 Al and 2 Ru; F to 1 Al (×2); F to 1 Ru (×2); Al to 1 Al and 2 Ru; Cl to 1 Ru"}, "top": {"eV_against_the_top_on_the_structures_mesh": 0.0, "parting_Ru1–F5_Å": 2.14, "forming_F5–Al7_Å": 3.42, "bonded": "Ru to 2 Al and 2 Ru; F to 1 Al (×2); F to 1 Ru; F to 1 Al and 1 Ru; Al to 2 Al and 2 Ru; Cl to 1 Ru"}, "after": {"eV_against_the_top_on_the_structures_mesh": -1.26, "parting_Ru1–F5_Å": 3.31, "forming_F5–Al7_Å": 1.81, "bonded": "Ru to 2 Al and 2 Ru; F to 1 Al (×3); F to 1 Ru; Al to 1 Al and 2 Ru; Cl to 1 Ru"}}, "at_the_top": {"bonds_to_the_slab_Å": {"Ru1–Ru(s)": [2.48, 2.6], "Ru1–Al(s)": [2.77, 2.97], "F2–Al(s)": [1.85], "F3–Ru(s)": [2.15], "F5–Ru(s)": [2.25], "F5–Al(s)": [2.3], "F6–Al(s)": [1.83], "Al7–Ru(s)": [2.39, 3.13], "Al7–Al(s)": [3.09, 3.14], "Cl9–Ru(s)": [2.52]}, "own_bonds_Å": {"Ru1–F2": 2.04, "Ru1–F3": 1.98, "Ru1–F4": 1.9, "Ru1–F5": 2.14, "Ru1–F6": 2.1, "Al7–Cl8": 2.1, "Al7–Cl9": 2.24}, "bader_charge_e": -1.54, "bader_charges_e": {"Ru1": 1.27, "F2": -0.77, "F3": -0.58, "F4": -0.54, "F5": -0.71, "F6": -0.79, "Al7": 2.03, "Cl8": -0.78, "Cl9": -0.68}, "work_function_eV": {"clean": 4.91, "with_it": 6.41}, "d_band_centre_of_the_bonded_atoms_when_clean_eV": -0.83, "largest_move_of_a_slab_atom_Å": 0.27, "wavenumbers_cm-1": "85i 28 44 66 74 82 95 129 141 149 156 186 186 192 217 219 247 300 332 339 363 379 414 454 491 537 595", "structure_Å": "Ru1 0.00 0.00 2.01; F2 1.84 -0.88 2.06; F3 0.74 1.83 2.17; F4 -0.13 -0.18 3.89; F5 -0.52 -2.07 1.86; F6 -1.82 1.04 1.99; Al7 2.26 -4.04 2.17; Cl8 3.25 -3.53 3.95; Cl9 0.84 -5.72 2.60; Al(s) -1.83 1.50 0.21; Al(s) 1.85 -1.02 0.22; Ru(s) 0.83 1.50 0.06; Ru(s) -0.90 -1.00 -0.07; Al(s) 0.01 -3.41 0.07; Al(s) 3.42 -5.84 -0.05; Ru(s) 2.60 -3.44 -0.12; Ru(s) 0.79 -5.85 0.08"}}, "notes_on_the_results": {"doubts": ["RuF4* has a moment, but r²SCAN+rVV10 would make the whole slab a magnet. So that method ran without spin, and its energy includes rev-vdW-DF2's change with spin, of -0.00 eV."]}, "run_times": ["a search for a fragment's poses with the learned potential PET-MAD (70 atoms): 698 s on 16 vCPUs (AMD EPYC).", "a search for a step's saddles with the learned potential PET-MAD (73 atoms): 2,880 s on 16 vCPUs (Intel Xeon).", "rev-vdW-DF2 search for a saddle and its ends in our DFT code, with the learned potential PET-MAD choosing the steps, 2 runs (73 atoms): 321 to 663 s each on 16 vCPUs (AMD EPYC, Intel Xeon).", "rev-vdW-DF2 relaxation of a slab in our DFT code (64 atoms): 22 s on 16 vCPUs (AMD EPYC).", "rev-vdW-DF2 single point on a slab in our DFT code, with a search for lower electronic states, 3 runs (64 to 73 atoms): 40 to 566 s each on 16 vCPUs (Intel Xeon).", "r²SCAN+rVV10 single point on a slab in our DFT code, with a search for lower electronic states, 2 runs (64 to 73 atoms): 60 to 93 s each on 16 vCPUs (AMD EPYC).", "optB88-vdW single point on a slab in our DFT code, with a search for lower electronic states, 2 runs (64 to 73 atoms): 27 to 61 s each on 16 vCPUs (AMD EPYC, Intel Xeon).", "RPBE single point on a slab in our DFT code, with a search for lower electronic states, 2 runs (64 to 73 atoms): 22 to 41 s each on 16 vCPUs (Intel Xeon).", "searches for saddles and their ends with a learned potential, and not DFT (73 atoms): 46 s on one shared H100.", "rev-vdW-DF2 force constants of an adsorbate by finite differences in our DFT code, 2 runs (73 atoms): 222 to 631 s each on 16 vCPUs (AMD EPYC)."]}